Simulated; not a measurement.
{"formula": "Co2B", "space_group": "I4/mcm", "property": "a structure, formation energy and energy above competing phases from up to four learned potentials", "method": {"name": "a look by learned potentials, starting from the crystal as relaxed in r²SCAN", "program": "UPET 0.3.1; MACE 0.3.16; ASE 3.30", "run_in": "the learned potential PET-OMATPES", "as_run": ["Learned potentials relaxed the crystal again, with its symmetry kept, so the structure and all values here come from their relaxations and not from DFT's. They give no moments and no gap. This is PET-OMATPES's structure."], "in_general": "Up to four learned potentials, and not DFT, relax the crystal, its elements and its likeliest competing phases: PET-MAD 1.6 and PET-OMATPES, which learned r²SCAN, and PET-OMat and MACE-MPA-0, which learned PBE. The first that suits it gives the values. None has dispersion or tells magnetic orders apart. For nine in ten dense, nonmagnetic crystals, volume was within 1% of r²SCAN's, and energy above competing phases within 25 meV per atom. ASE relaxes each structure, and our own scripts compare their energies. A gas is taken as a solid, with a fixed correction to r²SCAN's gas in the potentials that learned that functional.", "caveats": ["In our tests against r²SCAN, PET-OMATPES's formation energies were typically 0.1 eV too low for each Co (with a scatter of 0.1)."]}, "notes": ["potential | learned from | space group | volume (Å³ per atom) | formation energy (eV per atom) | height above the lowest mixture (meV per atom)", "In our tests against r²SCAN, PET-OMATPES's formation energies were typically 0.1 eV too low for each Co (with a scatter of 0.1).", "Fixed settings of the potentials' relaxations of a crystal and its competing phases, unless a run says otherwise: BFGS moves the atoms and the cell together, in steps of up to 0.15 Å, until the forces are under 0.003 eV/Å or ten energies in a row lie within 0.04 meV per atom. It stops after 300 steps, or fewer in a cell of over 20 atoms, and has then settled only if its energy moved by under 2 meV per atom in the last fifth of those steps."], "caution": "Some of these results are doubtful; see the notes after them.", "structure": {"cell": {"a": 4.92, "c": 4.26}, "sites": [["Co", "8h", 0.1689, 0.6689, 0], ["B", "4a", 0, 0, 0.25]], "relaxed_in": "r²SCAN", "starting_structure": "a measured one from the Crystallography Open Database"}, "values": {"volume_in_a_learned_potential_at_its_own_relaxed_structure_in_Å³_per_atom": 8.59, "formation_energy_in_a_learned_potential_at_its_own_relaxed_structures_in_eV_per_atom": -0.189, "energy_above_competing_phases_in_a_learned_potential_at_its_own_relaxed_structures_in_meV_per_atom": 16}, "notes_on_the_results": {"notes": ["Learned potentials relaxed the crystal again, with its symmetry kept, so the structure and all values here come from their relaxations and not from DFT's. They give no moments and no gap. This is PET-OMATPES's structure.", "Relaxed Co₂B: space group I4/mcm, 6 atoms in the primitive cell, 8.59 Å³ per atom, 8.29 g/cm³", "{\"group\": \"I4/mcm\", \"cell\": {\"a\": 4.928, \"c\": 4.245}, \"sites\": [[\"Co\", \"8h\", 0.1685, 0.6685, 0], [\"B\", \"4a\", 0, 0, 0.25]]}", "Neighbours: Co has 4 B at 2.12 Å and 11 Co at 2.35 to 2.69 Å. B has 8 Co at 2.12 Å and 2 B at 2.12 Å.", "PET-OMATPES | r²SCAN | I4/mcm | 8.59 | −0.189 | 16", "PET-OMat | PBE | I4/mcm | 8.66 | −0.262 | −9", "MACE-MPA-0 | PBE | I4/mcm | 8.63 | −0.263 | −22", "Each potential's energies are on its own scale. It relaxed the elements too, and the listed phases that were likeliest to compete: 4 compounds of other formulas. In PET-OMATPES the energy above these competing phases is 16 meV per atom, which is the height above the mixture.", "PET-MAD is left out, since it learned from calculations without spin. Given the above, the following numbers count as no result, and can be far off. PET-MAD gave a volume of 8.27 Å³ per atom, a formation energy of −0.386 eV per atom and a height of 6 meV per atom above the lowest mixture.", "In PET-OMATPES and PET-OMat, the lowest mixture is 67% CoB (from the Materials Project, space group Pnma) and 33% elemental Co (space group P6_3/mmc), by atoms. In MACE-MPA-0 and PET-MAD, it is 67% Co₃B (from the Materials Project, space group Pnma) and 33% CoB (from the Materials Project, space group Pnma), by atoms.", "Relaxing the crystal took 9 steps in PET-OMATPES (from PET-OMat's result), 7 steps in PET-OMat and 10 steps in MACE-MPA-0."]}, "run_times": {"this_calculation": ["The learned potentials MACE-MPA-0, PET-MAD, PET-OMat and PET-OMATPES, relaxation in each, 9 runs: from 15 s (2 atoms) to 36 s (16 atoms) on 4 vCPUs (AMD EPYC), summing to 4.0 min."]}}